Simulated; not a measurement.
{"formula": "Sc3Au3Sb4", "space_group": "I-43d", "property": "spin–orbit splittings at the band edges", "method": {"name": "r²SCAN with spin–orbit coupling", "program": "dft", "known_error": "In our tests on 11 semiconductors with no atom heavier than tellurium, r²SCAN's split-off energies were typically 5% under the measured ones (in Carrier and Wei, arXiv:cond-mat/0403409), while its gaps are usually too narrow, and its spin splittings have had only one test against measurement (Sakano et al., arXiv:1205.3005)."}, "notes": ["The bands, and so the gap, were made self-consistent with spin–orbit coupling, with no atom moved.", "Coordinates of k are in the reciprocal axes of the conventional cell."], "caution": "The crystal's structure or ground state is in some doubt; see the notes after the results.", "values": {"r²SCAN_gap_without_the_coupling_eV": 0.63, "r²SCAN_gap_with_the_coupling_eV": 0.58, "valence_top_at": "near k = (0.28, 0.26, 0.01)", "conduction_bottom_at": "Γ", "valence_spin_splitting_meV": 52, "conduction_spin_splitting_meV": 0}, "structure": {"cell": {"a": 9.635}, "sites": [["Sc", "12a", 0.375, 0, 0.25], ["Au", "12b", 0.875, 0, 0.25], ["Sb", "16c", 0.0914, 0.0914, 0.0914]], "relaxed_in": "r²SCAN", "starting_structure": "a calculated one from the Alexandria database"}, "ground_state": {"method": "r²SCAN", "program": "dft", "energy_above_hull_meV_per_atom": 47, "magnetic_order": "none"}, "notes_on_the_results": {"notes": ["Without the coupling, neither edge is a threefold level that lies clear of the other bands, so no split-off energy is given.", "Spins at the valence edge: the band's two branches lie 52 meV apart. The edge is a valley away from the k-points at which time reversal makes them meet, so it has no linear coefficient. Of such points the band comes nearest to the edge at N, 149 meV lower, near which its branches part by 2αk, with α of 1.20 eV Å along [1 1 0], 0.58 along [0 0 1], and next to nothing at right angles to both.", "Spins at the conduction edge: the band's two branches lie within 1 meV of each other. At Γ the level is fourfold, or nearly, so no one linear coefficient describes it. In the directions that were tried, a step of 0.004 Å⁻¹ parts the two levels nearest the gap as an α of up to 0.07 eV Å would, which doesn't count.", "The remaining notes are on the crystal's structure and ground state.", "Without spin–orbit coupling, a narrow gap in r²SCAN of a compound of Sb, Te, Hg or Tl can be too wide as well as too narrow."]}, "run_times": {"this_property": ["r²SCAN+SOC single point with band energies (20 atoms, 32 k-points, with a search for the band edges over many further k-points): 3.7 min on 16 vCPUs (Intel Xeon)."]}}